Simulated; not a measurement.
{"formula": "Ba2CaZn2", "space_group": "P4/mbm", "property": "plasma frequency and Fermi velocity", "method": {"name": "r²SCAN", "program": "The DFT code and BoltzTraP2 26.3.1", "known_error": "In our tests on 28 metals, its plasma frequencies missed the measured ones by 13% in the median and were mostly too high, most of all in the magnets Fe and FeSn, at 1.7 and 2.6 times the measured."}, "notes": ["Those differ slightly, which adds to the error of any difference between the runs, and can by itself fail a check.", "BoltzTraP2 interpolated the bands from 1331 irreducible k-points. The sums over the Fermi surface are at 300 K, without spin–orbit coupling. The plasma frequency is Drude's, unscreened. All electrons are taken to have one mean free path λ, which isn't calculated. Correlations that make electrons heavier are left out.", "These are the figures of the magnetic order that is given, and can change much with that order."], "values": {"plasma_frequency_eV": 2.33, "rms_fermi_velocity_1e5_m_per_s": 3.3, "resistivity_times_mean_free_path_1e-16_ohm_m2": 32.6, "lowest_plasma_frequency_eV": 2.24, "highest_plasma_frequency_eV": 2.49, "resistivity_times_mean_free_path_along_best_axis_1e-16_ohm_m2": 29.8, "resistivity_times_mean_free_path_along_worst_axis_1e-16_ohm_m2": 34.3}, "structure": {"cell": {"a": 9.17, "c": 4.385}, "sites": [["Ba", "4g", 0.1547, 0.6547, 0], ["Ca", "2b", 0, 0, 0.5], ["Zn", "4h", 0.3623, 0.8623, 0.5]], "relaxed_in": "r²SCAN", "starting_structure": "a calculated one from the Alexandria database"}, "ground_state": {"method": "r²SCAN", "program": "dft", "energy_above_hull_meV_per_atom": null, "magnetic_order": "antiferromagnetic"}, "notes_on_the_results": {"notes": ["The plasma frequency is 2.24 eV in the ab plane and 2.49 along c, with a root mean square of 2.33. On their own k-mesh, these sums have 0.70 states per eV and atom at the Fermi level.", "The resistivity times λ is 34.3 × 10⁻¹⁶ Ω m² in the ab plane and 29.8 along c, with a harmonic mean of 32.6.", "The remaining notes are on the crystal's structure and ground state.", "Each spin is spread over several atoms or lies between them. The spin density's absolute value adds up to 0.96 μB per formula unit, and the moments within atomic spheres, without their signs, to 0.36. The state that counts as parallel spins has a net moment of 0.78 μB per formula unit, though part of that state's own spin density is opposed, so that its absolute value adds up to 1.31. DFT often gives a metal weak moments that the real one lacks, so this one's may not be real."]}, "run_times": {"this_property": ["r²SCAN single point with band energies, 2 runs (20 atoms, 128 k-points, spin-polarised): 2.9 min (bands at 18 k-points) and 4.2 min (bands at 42 k-points) on 4 vCPUs (Intel Xeon).", "r²SCAN single point with band energies, 2 runs (20 atoms, 128 k-points, spin-polarised): 6.2 min (bands at 320 k-points) and 6.7 min (bands at 665 k-points) on 16 vCPUs (Intel Xeon).", "BoltzTraP2, band interpolation and Boltzmann transport, 6 runs (20 atoms, 32 bands): from 4 s (90 irreducible k-points) to 35 s (1,331 irreducible k-points) on 4 vCPUs, summing to 73 s.", "r²SCAN single point with band energies, 16 runs (20 atoms, 128 k-points, spin-polarised): from 2.8 min (bands at 90 k-points) to 19 min (bands at 320 k-points) on 16 vCPUs (Intel Xeon), summing to 2.7 h.", "Together these used 47 vCPU-hours."]}}